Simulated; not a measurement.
{"formula": "Cd2Re2O7", "space_group": "Fd-3m", "property": "sound speeds, the Debye temperature, and rough estimates of the thermal conductivity", "method": {"name": "Christoffel's equation for sound, starting from the crystal as relaxed in PBE", "program": "The DFT code for the ground state", "in_general": "The elastic constants, from strained cells in the ground state's own method, give the speeds and the Debye temperature. Cahill's model gives the conductivity of a glass, and Slack's formula a rough one for the crystal, with no scattering calculated and the anharmonicity guessed from Poisson's ratio. In our test on 51 measured crystals, with r²SCAN's elastic constants, Slack's was typically off by a factor of 2.6, either way. The ground state's own program gives the stresses. Our own scripts fit the elastic constants to them, and apply the published formulas.", "caveats": ["The ground state's runs didn't search the filling of the open d or f shell, so a state of lower energy, perhaps with a gap, may have been missed."]}, "structure": {"origin_choice": 2, "cell": {"a": 10.344}, "sites": [["Cd", "16c", 0, 0, 0], ["Re", "16d", 0.5, 0.5, 0.5], ["O", "8a", 0.125, 0.125, 0.125], ["O", "48f", 0.4363, 0.125, 0.125]], "relaxed_in": "PBE", "starting_structure": "a measured one from the Crystallography Open Database"}, "values": {"longitudinal_sound_speed_of_a_polycrystal_in_km/s": null, "shear_sound_speed_of_a_polycrystal_in_km/s": null, "Debye_mean_of_the_sound_speeds_in_km/s": null, "highest_sound_speed_in_any_direction_in_km/s": null, "lowest_sound_speed_in_any_direction_in_km/s": null, "acoustic_impedance_of_a_polycrystal_in_MRayl": null, "Debye_temperature_from_the_elastic_constants_in_K": null, "least_lattice_thermal_conductivity_at_300_K_by_Cahill's_model_in_W/(m_K)": null, "lattice_thermal_conductivity_at_300_K_by_Slack's_formula_in_W/(m_K)": null}, "notes_on_the_results": {"notes": ["Sound, from the elastic constants by the DFT code's PBE: not settled. This state's structure is not its own minimum, so it has no elastic constants."]}}